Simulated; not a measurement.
{"formula": "Y4InSnC2", "space_group": "P-6m2", "property": "Bader charges", "method": {"name": "r²SCAN, with Bader's analysis of the density", "program": "our DFT code", "known_error": "In our tests on over 100 crystals, our DFT code's and VASP's mean charges of an element differed by 0.01 e in the median, and by about 0.3 e at most, in perchlorates, where our DFT code's match a calculation with all the electrons."}, "notes": ["A Bader charge is not an oxidation state: in a salt it's usually smaller, and in an alloy it also counts how the atoms share the space.", "Our own script averages the atoms' charges, and gives any maximum of the density on a bond between two like atoms of a non-metal or metalloid to those atoms.", "Electrons between the atoms, as in an electride, count as an atom's unless the density has a maximum there.", "The values leave out spin–orbit coupling."], "structure": {"cell": {"a": 3.624, "c": 16.004}, "sites": [["Y", "2g", 0, 0, 0.3363], ["Y", "2h", "1/3", "2/3", 0.1679], ["In", "1a", 0, 0, 0], ["Sn", "1d", "1/3", "2/3", 0.5], ["C", "2i", "2/3", "1/3", 0.2536]], "relaxed_in": "r²SCAN", "starting_structure": "a calculated one from the Open Quantum Materials Database"}, "values": {"mean_charges_e": {"Y": 1.72, "In": -1.16, "Sn": -1.12, "C": -2.31}, "mean_basin_volumes_Å3": {"Y": 16.0, "In": 39.1, "Sn": 38.0, "C": 20.4}}, "ground_state": {"method": "r²SCAN", "program": "our DFT code", "energy_above_hull_meV_per_atom": 86, "magnetic_order": "none"}, "run_times": {"this_property": ["Our DFT code, r²SCAN single point with Bader charges (8 atoms, 588 k-points): 12 s on 4 vCPUs (AMD EPYC)."]}}